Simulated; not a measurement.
{"formula": "Sr6RhAu2N", "space_group": "P2_1/c", "property": "Mössbauer parameters", "of": {"nucleus": "197Au"}, "method": {"name": "r²SCAN", "program": "dft", "known_error": "Those of linear gold(I) were 11 to 38% too small, and those of square-planar gold(III) up to 1.9 mm/s off, most of all where the measured one is near zero."}, "notes": ["Spin–orbit coupling is left out, which can move the gradients at and beside Au. In our tests it moved some heavy elements' by next to nothing, and Bi's in Bi₂Se₃ by over half.", "The line was fitted to shifts from −1.47 to +2.45 mm/s, so one outside that range may be further off."], "structure": {"cell": {"a": 7.188, "b": 7.926, "c": 12.568, "beta": 123.03}, "sites": [["Sr", "4e", 0.1455, 0.1731, 0.4467], ["Sr", "4e", 0.2784, 0.7037, 0.4415], ["Sr", "4e", 0.3845, 0.0332, 0.2655], ["Rh", "2a", 0, 0, 0], ["Au", "4e", 0.2007, 0.0985, 0.7443], ["N", "2d", 0.5, 0, 0.5]], "relaxed_in": "r²SCAN", "starting_structure": "a calculated one from the Alexandria database"}, "values": {"sites": {"Au": {"isomer_shift_mm_per_s": null, "quadrupole_splitting_mm_per_s": 1.02, "Vzz_1e21_V_per_m2": 8.89, "asymmetry": 0.73, "Vzz_axis": "at 26° to its shortest bond (to Sr)"}}}, "ground_state": {"method": "r²SCAN", "program": "dft", "energy_above_hull_meV_per_atom": 76, "magnetic_order": "none"}, "notes_on_the_results": {"notes": ["The parameters are for atoms at rest. Velocities are for the γ ray of 77.3 keV. The splitting has the sign of eQVzz, for the ground level's tabulated quadrupole moment Q of +547 mb (Stone, IAEA, INDC(NDS)-0833, 2021).", "At Au the isomer shift comes out as +7.41 mm/s.", "At Au, a coarser mesh of k-points changes the quadrupole splitting by 0.05 mm/s.", "By Löwdin's projections in the DFT code, Au's d orbitals hold 9.71 electrons, and dxy + dx²−y² − (dxz + dyz)/2 − dz² is +0.01, with z along the axis of Vzz. These counts move charge from anions to cations, so they compare only between sites with like neighbours, and to about 0.03 electron. A positive imbalance makes Vzz more positive, but uneven p orbitals, which aren't counted, often outweigh it.", "The isomer shift is against a source in Pt, from the density at the nucleus by a straight line that is fitted to the measured shifts of 12 sites. It misses those by nearly a fifth of their range, so the shift isn't given as a value."]}, "run_times": {"this_property": ["r²SCAN single point with electric field gradients (20 atoms, 336 k-points): 2.0 min on 16 vCPUs (Intel Xeon).", "r²SCAN single point with electric field gradients on a coarser k-mesh as a check (20 atoms, 160 k-points): 3.7 min on 4 vCPUs (Intel Xeon).", "r²SCAN single point (20 atoms, 160 k-points): 94 s on 16 vCPUs (Intel Xeon).", "Together these used 72 vCPU-minutes."]}}